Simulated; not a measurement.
{"formula": "Ba2ZnSi2O7", "space_group": "C2/c", "property": "point defect", "of": {"defect": "Al on Si's site"}, "method": {"name": "r²SCAN supercell at one k-point, searched from several starting structures in PBEsol, corrected for its size, and set against HSE06's band edges", "program": "VASP 6.6.1, with our DFT code for the band edges and the permittivity, and pydefect 0.10.1 for the correction", "known_error": "Twenty-four acceptors' levels were 0.26 eV from measured ones on average, and mostly too deep, and localised holes were up to 0.8 eV too deep; formation energies were 0.5 eV off for Schottky and Frenkel pairs, nearly all in halides, and a like calculation of neutral oxygen vacancies was 0.8 eV off."}, "notes": ["Charges from +1 to −1 were calculated, in a supercell of 72 atoms whose images lie 9.6 Å apart. There, at one mean-value k-point, away from Γ, VASP relaxed ten defect structures with PBEsol, and then, with r²SCAN, the best at each charge that the defect held. A relaxation stops, often at its first step in the second functional, once it is predicted to gain under 4 meV more in the first or 8 meV in the second, and that gain is counted. One that runs out of steps may have up to 50 meV left. The size correction (after Kumagai and Oba) uses a static permittivity of 7.6 to 9.8 by axis.", "The remaining notes are on the crystal's structure and ground state.", "The gap in r²SCAN is typically 20 to 30% too narrow, by our tests."], "caution": "Some of these results are doubtful; see the notes after them.", "structure": {"cell": {"a": 8.44, "b": 10.74, "c": 8.448, "beta": 111.07}, "sites": [["Ba", "8f", 0.2263, 0.0424, 0.4738], ["Zn", "4e", 0, 0.7416, 0.25], ["Si", "8f", 0.1141, 0.2816, 0.1371], ["O", "4e", 0, 0.3333, 0.25], ["O", "8f", 0.0286, 0.3525, 0.9555], ["O", "8f", 0.1093, 0.1323, 0.1322], ["O", "8f", 0.199, 0.1573, 0.7649]], "relaxed_in": "r²SCAN", "starting_structure": "a measured one from the Crystallography Open Database"}, "values": {"host_band_gap_eV": 5.92, "stable_charges": [0, -1], "further_charges_may_be_stable": true, "transition_levels": [{"charges": "0/-1", "above_valence_band_eV": 1.6, "below_conduction_band_eV": 4.32, "kind": "hole localised at the defect"}], "formation_energy_with_fermi_level_at_valence_band_top_eV": {"+1": 1.94, "0": 1.68, "-1": 3.28}, "formation_energy_with_fermi_level_in_mid_gap_eV": 0.32, "growth_for_these_energies": {"favours_the_defect": "most", "chemical_potentials_from_elements_at_0_K_eV": {"Al": -6.85, "Si": -7.67}, "in_equilibrium_with": ["O₂ gas at 1000 K and 1 bar", "solid ZnO from the Materials Project", "solid ZnAl₂O₄ from the Materials Project", "solid Ba₂SiO₄ from the Materials Project"]}, "unpaired_electrons": {"0": 1, "-1": 0}, "capture_of_a_carrier": {"charge_before": 0, "captures": "electron", "zero_phonon_line_eV": 4.32, "relaxation_energy_eV": 1.12, "mean_phonon_energy_meV": 56, "huang_rhys_factor": 20.0, "classical_barrier_to_nonradiative_capture_eV": 2.29, "emission_peak_if_radiative_eV": 3.2, "emission_width_at_300_K_eV": 0.66}}, "ground_state": {"method": "r²SCAN", "program": "our DFT code", "energy_above_hull_meV_per_atom": 0, "magnetic_order": "none"}, "notes_on_the_results": {"notes": ["Aligned by the mean electrostatic potential, HSE06's valence-band top lies 0.87 eV below r²SCAN's, and its conduction-band bottom 0.30 eV above r²SCAN's, whose gap is 4.74 eV with the supercell's settings. Unless it is said below, a deep level stays put while those edges move, so its depth changes by that edge's shift.", "At the level (0/−1) the hole is localised on a single O (one with 1 Al, 2 Ba and 1 Zn neighbours). Its energy is taken from the orbital that it empties, in the distorted cell with that orbital filled, since r²SCAN would spread it out, and moves with the valence-band top from r²SCAN to HSE06. It isn't known whether the defect can turn positive, since no starting structure put a second hole into the first one's distortion.", "At a charge of −1, it has 4 O at 1.73 to 1.78 Å, where Si had 4 O at 1.60 to 1.68 Å. At a charge of 0 the defect has the localised hole. 59% of its orbital is on one O, with 22% on another O and 6% on one Zn nearby. The first O's bond to Al, of 1.75 Å, lengthens by 0.03 Å, its bond to Zn, of 1.90 Å, lengthens by 0.03 Å, and its 2 bonds to Ba, of 2.73 Å, lengthen by between 0.14 and 0.25 Å.", "At a charge of +1 it or the atoms near it can rearrange, but the best such structure that was found misses being stable by 0.25 eV where it comes nearest: it has 4 O at 1.68 to 1.78 Å, where Si had 4 O at 1.60 to 1.68 Å, and lies 0.4 Å off the site, and 2 O atoms have moved 0.7 Å off their sites, and two O have formed a bond of 1.55 Å.", "At a charge of 0 the defect can capture an electron from the conduction-band bottom, which frees 4.32 eV. The atoms then move, by 3.2 amu^½ Å in mass-weighted distance, and give 1.12 eV to phonons, so the emission peaks at 3.20 eV. Of that relaxation, 0.39 eV is the correction for the cell's size, mostly for the ions' polarisation beyond it. The motion and its forces are only those within the cell. By the forces that set off that motion, the phonons' mean energy is 56 meV, and so the Huang–Rhys factor is 20. That makes the band 0.59 eV wide at half its height in the cold, and 0.66 eV at 300 K. The two states' parabolas cross 2.3 eV up, which is the classical barrier to capture without light. Any error in HSE06's gap passes into these energies. Stiff modes rule the phonons' mean energy, so the Huang–Rhys factor is a lower bound. In our tests in GaN, this method's emission peaks were 0.15 to 0.9 eV too low.", "By this method a hole also traps itself in the perfect crystal, by 0.57 eV, so no more than the rest of its depth binds it to the defect.", "O₂ is taken as no richer than at 1000 K and 1 bar, and all else is at 0 K. With the Fermi level less than 2.63 eV below the conduction-band bottom its energy is below zero, so it would form until it had pushed the Fermi level back.", "Only the nearest neighbours are listed, so longer bonds may be left out. HSE06 often makes so wide a gap too narrow, by a few tenths of an eV or, in the widest, by over 2 eV, so levels may lie further from one edge or both than is given, and one just inside the true gap may be missed. The edges' error also passes into the formation energies of charged states, and of those with a shallow or localised carrier."]}, "run_times": {"this_property": ["Our DFT code, r²SCAN single point (24 atoms, 30 k-points): 13 s on 4 vCPUs (AMD EPYC).", "Our DFT code, HSE06 single point with band energies (24 atoms, 18 k-points, bands at 1 k-point): 77 s on 16 vCPUs (AMD EPYC).", "Our DFT code, r²SCAN single point with band energies (24 atoms, 63 k-points, bands at 4 k-points): 9 s on 16 vCPUs (AMD EPYC).", "Our DFT code, r²SCAN DFPT Γ-point phonons, permittivity and Born charges with their ground state (24 atoms, 30 k-points, further k-points of its own for the field's response): 55 s on 16 vCPUs (Intel Xeon).", "pydefect, finite-size charge corrections, 16 runs: 2 to 6 s each on 4 vCPUs (AMD EPYC), summing to 54 s.", "Its runs, timed or not, include those on the perfect crystal, and any on an element, but not those behind its hull of competing phases."]}}